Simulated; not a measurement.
{"formula": "Zn3TeS2", "space_group": "Cc", "property": "Seebeck coefficient against doping and temperature", "of": {"carriers": "electrons"}, "method": {"name": "Boltzmann equation at a constant relaxation time, on r²SCAN's bands with spin–orbit coupling", "program": "The DFT code and BoltzTraP2 26.3.1", "known_error": "In our only tests with gaps over 1 eV in r²SCAN, on three oxides and TiCoSb, whose gaps reach 2.2 eV, it fell short of all 14 measured coefficients, typically by a third."}, "notes": ["BoltzTraP2 interpolated the bands from 226 k-points that symmetry leaves distinct, and misses further points near the edges by about 1 meV.", "Each mass is that of one parabolic band with as many electrons and the same conductivity or Seebeck coefficient.", "The values without an axis are for grains of all orientations side by side. In so low a symmetry the axes are the conductivity's principal ones, which are found anew at each doping and temperature.", "While one sign of carrier conducts, the coefficient depends on how the relaxation time changes with energy, and not on its length. The second set of values has scattering in proportion to the density of states, which in doped crystals missed measurements by more, nearly always falling short, and sometimes had the wrong sign.", "The highest power factor is sought among the dopings of 10¹⁷ to 10²¹ per cm³ that give the coefficient the carriers' own sign, and leave the Fermi level within 0.5 eV of the gap.", "Doping only moves the Fermi level in the static crystal's bands, which is crude at 10²¹ per cm³. Phonon drag and polarons are left out, and whether the crystal can be so doped or so heated isn't calculated.", "The remaining notes are on the crystal's structure and ground state.", "The gap in r²SCAN is typically 20 to 30% too narrow, by our tests."], "caution": "Some of these results are doubtful; see the notes after them.", "values": {"net_doping_per_cm3": [1e+18, 1e+19, 1e+20, 1e+21], "seebeck_coefficient_microvolt_per_K": {"300 K": [-265, -101, -27, null], "600 K": [-355, -172, -54, null], "900 K": [-411, -222, -81, null]}, "seebeck_coefficient_with_scattering_by_density_of_states_microvolt_per_K": {"300 K": [-215, -65, -8, null], "600 K": [-300, -122, -17, null], "900 K": [-352, -164, -29, null]}, "seebeck_coefficient_by_axis_microvolt_per_K": {"best conducting": {"300 K": [-265, -101, -27, null], "600 K": [-355, -171, -54, null], "900 K": [-411, -221, -83, null]}, "second": {"300 K": [-265, -101, -27, null], "600 K": [-356, -172, -54, null], "900 K": [-412, -222, -82, null]}, "third": {"300 K": [-265, -101, -26, null], "600 K": [-355, -171, -53, null], "900 K": [-411, -221, -79, null]}}, "conductivity_over_relaxation_time_1e18_per_ohm_m_s": {"300 K": [0.16, 1.5, 11, null], "600 K": [0.15, 1.4, 11, null], "900 K": [0.14, 1.4, 11, null]}, "conductivity_over_relaxation_time_by_axis_1e18_per_ohm_m_s": {"best conducting": {"300 K": [0.17, 1.6, 12, null], "600 K": [0.15, 1.5, 11, null], "900 K": [0.14, 1.4, 11, null]}, "second": {"300 K": [0.16, 1.5, 11, null], "600 K": [0.15, 1.4, 11, null], "900 K": [0.14, 1.4, 11, null]}, "third": {"300 K": [0.16, 1.5, 11, null], "600 K": [0.15, 1.4, 11, null], "900 K": [0.14, 1.3, 10, null]}}, "fermi_level_above_the_conduction_band_bottom_eV": {"300 K": [-0.01, 0.09, 0.39, null], "600 K": [-0.08, 0.07, 0.38, null], "900 K": [-0.18, 0.03, 0.36, null]}, "conductivity_mass_in_electron_masses": {"300 K": [0.17, 0.18, 0.25, null], "600 K": [0.19, 0.19, 0.25, null], "900 K": [0.2, 0.21, 0.26, null]}, "seebeck_mass_in_electron_masses": {"300 K": [0.17, 0.17, 0.19, null], "600 K": [0.17, 0.17, 0.2, null], "900 K": [0.18, 0.18, 0.2, null]}, "highest_power_factor_over_relaxation_time_1e10_W_per_m_K2_s": {"300 K": 1.6, "600 K": 4.4, "900 K": 7.9}, "doping_at_that_power_factor_per_cm3": {"300 K": 6e+18, "600 K": 2e+19, "900 K": 3e+19}, "seebeck_coefficient_at_that_power_factor_microvolt_per_K": {"300 K": -133, "600 K": -138, "900 K": -135}, "gap_of_these_bands_eV": 1.95}, "structure": {"cell": {"a": 6.892, "b": 11.947, "c": 6.883, "beta": 109.35}, "sites": [["Zn", "4a", 0, 0.0813, 0], ["Zn", "4a", 0.0364, 0.2355, 0.5024], ["Zn", "4a", 0.0448, 0.3992, 0.0326], ["Te", "4a", 0.4021, 0.0859, 0.1348], ["S", "4a", 0.4005, 0.2568, 0.6369], ["S", "4a", 0.4021, 0.4171, 0.1359]], "relaxed_in": "r²SCAN", "starting_structure": "a calculated one from the Alexandria database"}, "ground_state": {"method": "r²SCAN", "program": "dft", "energy_above_hull_meV_per_atom": 42, "magnetic_order": "none"}, "notes_on_the_results": {"notes": ["The bands have a gap of 1.95 eV, against a gap of 2.05 eV without spin–orbit coupling.", "Within 0.3 eV of their bottom, the conduction bands have minima at Γ (one valley).", "A null Seebeck coefficient at one doping is where the Fermi level would lie over 0.5 eV beyond the gap, which wasn't calculated."]}, "run_times": {"this_property": ["r²SCAN+SOC single point with band energies, 3 runs (12 atoms, 36 k-points): from 25 s (bands at 52 k-points) to 80 s (bands at 108 k-points) on 16 vCPUs (AMD EPYC), summing to 2.5 min.", "BoltzTraP2, band interpolation and Boltzmann transport (12 atoms, 14 bands, 226 irreducible k-points): 4 s on 4 vCPUs (Intel Xeon).", "BoltzTraP2, band interpolation and search for valleys (12 atoms, 14 bands, 226 irreducible k-points): 2 s on 4 vCPUs (Intel Xeon).", "Together these used 40 vCPU-minutes."]}}